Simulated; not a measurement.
{"formula": "CrNi2Ir", "space_group": "P4/mmm", "property": "magnetic ground state among collinear orders", "method": {"name": "r²SCAN", "program": "dft", "known_error": "On metals of V to Ni other than oxides and halides in our tests, it told rightly whether a magnet has a net moment or is an antiferromagnet in 82 of 96, made strong magnets' net moments 14% too large on average, and gave moments to 13 of 22 that have no magnetic order. Its competing phases and elements may have used any of our builds. Put on one zero, their energies agreed within 0.13 meV per atom in nine of ten, but about one magnetic run in fifty ended in another state."}, "notes": ["The moments are spins alone, and a site's is that within a sphere whose radius is about 0.4 of its atom's shortest bond.", "The values with spin–orbit coupling rest on a further run, with no atom moved and the spins started along c. All the others leave it out.", "The polarisation is averaged over about 0.1 eV.", "Moments that are too large can reverse the polarisation's sign, as they do in iron.", "r²SCAN puts the magnetic metals Cr, Fe and Co too low in energy beside many of their compounds, so one that has been made can seem unstable, most of all where that element is among its competing phases.", "In our tests r²SCAN made most magnetic metals' net moments too large, a few by over half. A weak moment can be several times too large, and even a large one may not be real."], "caution": "Some of these results are doubtful; see the notes after them.", "values": {"magnetic_order": "ferrimagnetic", "kind_of_order_is_decided_in_this_method": true, "net_moment_μB_per_formula_unit": 1.51, "magnetisation_T": 0.37, "site_moments_μB": {"Cr": 2.44, "Ni": -0.37, "Ir": -0.34}, "spin_polarisation_at_fermi_level_percent": 68, "with_spin_orbit": {"sizes_of_spin_moments_μB": {"Cr": 2.44, "Ni": 0.34, "Ir": 0.33}, "net_spin_moment_μB_per_formula_unit": 1.57}, "without_it_on_the_same_k_points": {"sizes_of_spin_moments_μB": {"Cr": 2.44, "Ni": 0.37, "Ir": 0.34}, "net_spin_moment_μB_per_formula_unit": 1.51}, "list_of_orders": [{"order": "parallel spins on Cr with Ni opposed", "energy_meV_per_magnetic_atom": 0}, {"order": "spins opposed in none of the Cr–Cr pairs at 3.62 Å and half at 3.65 Å", "energy_meV_per_magnetic_atom": 63}, {"order": "spins opposed in all of the Cr–Cr pairs at 3.62 Å and all at 3.65 Å", "energy_meV_per_magnetic_atom": 99}, {"order": "spins opposed in all of the Cr–Cr pairs at 3.62 Å and none at 3.65 Å", "energy_meV_per_magnetic_atom": 148}]}, "structure": {"cell": {"a": 3.624, "c": 3.647}, "sites": [["Cr", "1a", 0, 0, 0], ["Ni", "2e", 0, 0.5, 0.5], ["Ir", "1c", 0.5, 0.5, 0]], "relaxed_in": "r²SCAN", "starting_structure": "a calculated one from the Alexandria database"}, "ground_state": {"method": "r²SCAN", "program": "dft", "energy_above_hull_meV_per_atom": 51}, "notes_on_the_results": {"notes": ["By their coarse meshes of k-points, the list's energies can be several meV off.", "This is the lowest state found from nine collinear starts. The list's distances and energies, per Cr, are from rougher runs with fewer k-points, on the structure relaxed from parallel spins. With the two compared states relaxed and with the full k-points, the best other state of short period whose large spins aren't parallel (spins opposed in all of the pairs at 3.62 Å and all at 3.65 Å) lies 90 meV per Cr higher. An order that turns over less often, as with two layers up and two down, or unevenly, as with one spin in four, lies closer to parallel spins, at +49 meV per Cr with the full k-points, but isn't counted as the best other state. The list leaves out further states, from +158 up."]}}